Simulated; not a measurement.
{"formula": "Zr8NbBi2", "space_group": "C2/m", "property": "plasma frequency and Fermi velocity", "method": {"name": "r²SCAN", "program": "The DFT code and BoltzTraP2 26.3.1", "known_error": "In our tests on 28 metals, its plasma frequencies missed the measured ones by 13% in the median and were mostly too high, most of all in the magnets Fe and FeSn, at 1.7 and 2.6 times the measured."}, "notes": ["BoltzTraP2 interpolated the bands from 4730 irreducible k-points. The sums over the Fermi surface are at 300 K, without spin–orbit coupling. The plasma frequency is Drude's, unscreened. All electrons are taken to have one mean free path λ, which isn't calculated. Correlations that make electrons heavier are left out."], "values": {"plasma_frequency_eV": 2.01, "rms_fermi_velocity_1e5_m_per_s": 2.07, "resistivity_times_mean_free_path_1e-16_ohm_m2": 27.2, "lowest_plasma_frequency_eV": 1.73, "highest_plasma_frequency_eV": 2.28, "resistivity_times_mean_free_path_along_best_axis_1e-16_ohm_m2": 21.9, "resistivity_times_mean_free_path_along_worst_axis_1e-16_ohm_m2": 36.5}, "structure": {"cell": {"a": 14.364, "b": 5.228, "c": 8.063, "beta": 123.69}, "sites": [["Zr", "4i", 0.0872, 0, 0.7353], ["Zr", "4i", 0.1703, 0, 0.4464], ["Zr", "4i", 0.3694, 0, 0.9159], ["Zr", "4i", 0.4523, 0, 0.644], ["Nb", "2a", 0, 0, 0], ["Bi", "4i", 0.2746, 0, 0.2022]], "relaxed_in": "r²SCAN", "starting_structure": "a calculated one from the Alexandria database"}, "ground_state": {"method": "r²SCAN", "program": "dft", "energy_above_hull_meV_per_atom": 84, "magnetic_order": "none"}, "notes_on_the_results": {"notes": ["The plasma frequency is 2.28 eV at 12° from the normal to the bc plane, 1.98 along b and 1.73 at 12° from c, with a root mean square of 2.01. On their own k-mesh, these sums have 0.83 states per eV and atom at the Fermi level.", "The resistivity times λ is 21.9 × 10⁻¹⁶ Ω m² at 13° from the normal to the bc plane, 26.9 along b and 36.5 at 13° from c, with a harmonic mean of 27.2."]}, "run_times": {"this_property": ["r²SCAN single point with band energies, 12 runs (11 atoms, 192 k-points): from 16 s (bands at 85 k-points) to 65 s (bands at 1,577 k-points) on 16 vCPUs (AMD EPYC), summing to 7.2 min.", "BoltzTraP2, band interpolation and Boltzmann transport, 4 runs (11 atoms, 8 bands): from 4 s (85 irreducible k-points) to 15 s (1,769 irreducible k-points) on 4 vCPUs (AMD EPYC), summing to 27 s.", "BoltzTraP2, band interpolation and Boltzmann transport (11 atoms, 8 bands, 4,730 irreducible k-points): 1.9 min on 32 vCPUs (AMD EPYC).", "Together these used 3.0 vCPU-hours."]}}